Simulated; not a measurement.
{"formula": "EuB2S4", "space_group": "P2_1/c", "property": "magnetic ordering temperature, exchange couplings and magnons", "method": {"name": "r²SCAN+U (U = 5.4 eV on Eu) linear response, with a classical Monte Carlo", "program": "The DFT code and UppASD 6.0.2", "known_error": "It gave 0.5 to 2.9 times the measured one, and came within a quarter for none."}, "notes": ["These values belong to the calculated collinear order, which may well not be the real one, and another order would have others.", "The spins are turned slightly, with all the electrons free to relax, and the energy is mapped on E = −Σ J e·e over pairs of unit vectors, so a positive J favours parallel spins.", "The model leaves out anisotropy, which can hold a collinear order against a small gain.", "The Curie–Weiss temperature is much rougher than an ordering temperature, and can have the wrong sign where couplings compete.", "A coupling's neighbours are the number of such pairs that an atom of its first site has, on average.", "With the same couplings, quantum spins S would have mean-field and Curie–Weiss temperatures (S + 1)/S times as large as these classical ones.", "The model leaves out the spins' dipolar energy, which matters where they order at a few kelvin.", "With a U the couplings and magnons may still be too strong. Classical spins order too low, which can hide that in the temperature.", "The remaining notes are on the crystal's structure and ground state.", "r²SCAN can make the volume of a compound of divalent Eu 5% too small.", "r²SCAN puts europium's filled 4f states too high, so the real gap may be much wider than r²SCAN's.", "r²SCAN can choose the wrong magnetic order, or give one to a crystal that really has none."], "caution": "Some of these results are doubtful; see the notes after them.", "structure": {"cell": {"a": 6.427, "b": 14.094, "c": 6.101, "beta": 109.85}, "sites": [["Eu", "4e", 0.189, 0.1032, 0.3007], ["B", "4e", 0.2697, 0.7273, 0.8247], ["B", "4e", 0.4671, 0.5836, 0.5729], ["S", "4e", 0.0821, 0.7395, 0.0106], ["S", "4e", 0.2629, 0.0067, 0.8584], ["S", "4e", 0.3728, 0.5984, 0.8365], ["S", "4e", 0.4696, 0.1963, 0.0566]], "relaxed_in": "r²SCAN", "starting_structure": "a measured one from the Crystallography Open Database"}, "values": {"curie_temperature_K": null, "mean_field_temperature_K": null, "curie_weiss_temperature_K": 1.3, "model_keeps_the_order": false, "magnon_bandwidth_meV": null, "mean_spins_with_what_they_induce_μB": {"Eu": 7.0}, "chief_couplings": [{"pair": "Eu–Eu", "distance_Å": 4.67, "neighbours": 1, "J_meV": 0.02}, {"pair": "Eu–Eu", "distance_Å": 4.87, "neighbours": 1, "J_meV": 0.12}, {"pair": "Eu–Eu", "distance_Å": 4.93, "neighbours": 1, "J_meV": -0.07}, {"pair": "Eu–Eu", "distance_Å": 5.14, "neighbours": 2, "J_meV": 0.07}, {"pair": "Eu–Eu", "distance_Å": 6.1, "neighbours": 2, "J_meV": 0.03}, {"pair": "Eu–Eu", "distance_Å": 7.2, "neighbours": 2, "J_meV": 0.03}]}, "ground_state": {"method": "r²SCAN", "program": "dft", "energy_above_hull_meV_per_atom": 0, "magnetic_order": "ferromagnetic"}, "notes_on_the_results": {"notes": ["Europium's couplings are weak, so they can be sensitive to the PAW data, to the U, and to the orbitals on which that acts, which here are orthogonalised pseudo-atomic ones.", "In this calculation it is an insulator.", "All of one atom's couplings add up to: Eu +0.35 meV. The model fades them out between 7 and 14 Å, and each sum is of the faded ones, though the chief couplings are given whole.", "Cooled in UppASD, the model ends in another collinear order, 0.06 meV per spin below this order. That gain is 26.9% of the cooled state's energy. In that state the Eu–Eu pairs at 4.93 Å that are parallel in this order have a mean cosine of −1.00, and the Eu–Eu pairs at 7.20 Å that are parallel in this order have a mean cosine of −1.00.", "In a classical Monte Carlo (UppASD) the cooled state orders at 1.3 K, against 1.8 K in mean field. Since that state isn't the collinear order that was calculated, neither of its temperatures is given as a value. Couplings from small turns may not hold so far from the calculated order, so they suggest only that turning some spins would lower it.", "The response is on a k-mesh of 40 points, with a smearing of 0.05 eV."]}, "run_times": {"this_property": ["r²SCAN+U single point (28 atoms, 30 k-points, spin-polarised, light settings): 14 s on 16 vCPUs (AMD EPYC).", "r²SCAN+U single point with exchange couplings (28 atoms, 40 k-points, spin-polarised): 15 min on 16 vCPUs (Intel Xeon).", "UppASD, classical Heisenberg Monte Carlo temperature scan with the model's ground state (4 spins and 172 couplings per cell, supercells of some thousands of spins): 1.9 min on 2 vCPUs (AMD EPYC).", "Together these used 4.2 vCPU-hours."]}}